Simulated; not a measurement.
{"formula": "TiIn2", "space_group": "P4/mmm", "property": "a calculation that gave no result", "of": {"calculation": "magnetocrystalline anisotropy", "settings": {"functional": "r2SCAN", "self-consistent": false}}, "method": {"name": "magnetocrystalline anisotropy, for the crystal as relaxed in r²SCAN", "program": "dft"}, "notes": ["The remaining notes are on the crystal's structure and ground state.", "r²SCAN can give a metal moments that are too large, or that the real one lacks, and can choose the wrong order."], "structure": {"cell": {"a": 3.037, "c": 7.106}, "sites": [["Ti", "1a", 0, 0, 0], ["In", "2h", 0.5, 0.5, 0.2982]], "relaxed_in": "r²SCAN", "starting_structure": "a calculated one from the Alexandria database"}, "ground_state": {"method": "r²SCAN", "program": "dft", "energy_above_hull_meV_per_atom": 62, "magnetic_order": "ferromagnetic"}, "notes_on_the_results": {"notes": ["The anisotropy is not settled, since the spins' response to spin–orbit coupling could not be solved."]}, "run_times": {"this_calculation": ["r²SCAN single point with force-theorem magnetic anisotropy, stopped by an error, 2 runs (3 atoms, 576 k-points, spin-polarised): 14 to 22 s each on 16 vCPUs."]}}